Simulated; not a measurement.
{"formula": "BaMn8O16", "space_group": "P2/c", "property": "Bader charges", "method": {"name": "r²SCAN+U (U = 1.7 eV on Mn), with Bader's analysis of the density", "program": "our DFT code", "known_error": "In our tests on over 100 crystals, our DFT code's and VASP's mean charges of an element differed by 0.01 e in the median, and by about 0.3 e at most, in perchlorates, where our DFT code's match a calculation with all the electrons."}, "notes": ["Sites are numbered by element in the order of the structure's list, and are given only where an element's atoms differ by 0.05 e or more.", "A Bader charge is not an oxidation state: in a salt it's usually smaller, and in an alloy it also counts how the atoms share the space.", "Our own script averages the atoms' charges, and gives any maximum of the density on a bond between two like atoms of a non-metal or metalloid to those atoms.", "The remaining notes are on the crystal's structure and ground state.", "In our tests on oxides, the gap in r²SCAN with a U missed measured ones by 0.5 eV on average, and was about as often too wide as too narrow.", "r²SCAN+U can choose the wrong magnetic order, or give one to a crystal that really has none."], "caution": "The crystal's structure or ground state is in some doubt; see the notes after the results.", "structure": {"cell": {"a": 9.627, "b": 5.764, "c": 13.902, "beta": 133.38}, "sites": [["Ba", "2e", 0, 0.132, 0.25], ["Mn", "4g", 0.1813, 0.1282, 0.5856], ["Mn", "4g", 0.1805, 0.3717, 0.0833], ["Mn", "4g", 0.4769, 0.3827, 0.8944], ["Mn", "4g", 0.4836, 0.1206, 0.4007], ["O", "4g", 0.054, 0.1214, 0.9553], ["O", "4g", 0.0567, 0.3744, 0.4568], ["O", "4g", 0.2744, 0.1209, 0.2066], ["O", "4g", 0.2777, 0.3786, 0.6997], ["O", "4g", 0.3534, 0.1121, 0.911], ["O", "4g", 0.3556, 0.3685, 0.4007], ["O", "4g", 0.3869, 0.1297, 0.596], ["O", "4g", 0.383, 0.3582, 0.0974]], "relaxed_in": "r²SCAN+U (U = 1.7 eV on Mn)", "starting_structure": "a calculated one from the Materials Project"}, "values": {"mean_charges_e": {"Ba": 1.72, "Mn": 1.98, "O": -1.1}, "charges_of_unlike_sites_e": {"Mn1": 2.0, "Mn2": 2.01, "Mn3": 1.9, "Mn4": 2.01, "O1": -1.09, "O2": -1.08, "O3": -1.1, "O4": -1.07, "O5": -1.09, "O6": -1.13, "O7": -1.12, "O8": -1.1}, "mean_basin_volumes_Å3": {"Ba": 24.9, "Mn": 6.9, "O": 12.2}}, "ground_state": {"method": "r²SCAN+U", "program": "our DFT code", "energy_above_hull_meV_per_atom": 0, "magnetic_order": "antiferromagnetic"}, "notes_on_the_results": {"notes": ["The remaining notes are on the crystal's structure and ground state.", "Against the structure on which the magnetic orders were first compared, the lowest one's relaxation strains the crystal by up to 2.3% and shifts atoms by up to 0.12 Å."]}, "run_times": {"this_property": ["Our DFT code, r²SCAN+U single point with Bader charges (50 atoms, 72 k-points, spin-polarised): 3.4 min on 16 vCPUs (Intel Xeon)."]}}